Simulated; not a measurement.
{"formula": "MnSbS2", "space_group": "R-3m", "property": "magnetocrystalline anisotropy and orbital moments", "method": {"name": "r²SCAN with spin–orbit coupling, in the projected form, by second variation, summed by tetrahedra", "program": "dft", "known_error": "On 20 ferromagnetic metals in our tests, given their measured structures and orders, it had the measured easy direction for 16 and the anisotropy constant within a factor of two for 10, but another order can reverse its sign. r²SCAN has no unique form for spins that can tilt. On 60 random magnets with small cells, in the DFT code but with smearing, older PAW data and coarser k-meshes, the spin–orbit part in its multicollinear form, which we trust less, differed from the projected form's by a median of 21%, and had the other sign for 6. In the projected form, second variation came within 10% of self-consistent runs for 56 of the 58 of those that had both."}, "notes": ["The anisotropy field is 2K/M, the magnetic hardness is √(K/μ₀M²), and the bound on the energy product is for a coercivity as large as that field.", "The anisotropy is for 0 K, and includes the dipolar energy. We haven't tested the orbital moments against measurements.", "The remaining notes are on the crystal's structure and ground state.", "Without a U, r²SCAN can turn an insulating sulfide or selenide with moments into a metal, as r²SCAN did GaV₄S₈ in our tests, though most such metals had no gap in HSE06 either.", "r²SCAN can give a metal moments that are too large, or that the real one lacks, and can choose the wrong order."], "structure": {"cell": {"a": 3.503, "c": 24.198}, "sites": [["Mn", "3a", 0, 0, 0], ["Sb", "3b", 0, 0, 0.5], ["S", "6c", 0, 0, 0.3889]], "relaxed_in": "r²SCAN", "starting_structure": "a calculated one from the Alexandria database"}, "values": {"anisotropy_constant_MJ_per_m3": 0.38, "anisotropy_energy_meV_per_magnetic_atom": 0.2, "easy_axis": "c", "direction_is_clear_of_the_k_point_error": true, "anisotropy_field_T": 1.7, "magnetic_hardness_parameter": 1.26, "bound_on_the_energy_product_kJ_per_m3": 59, "spin_magnetisation_T": 0.55, "orbital_moments_μB": {"spins along c": {"Mn": 0.003}, "spins along a": {"Mn": 0.004}}}, "ground_state": {"method": "r²SCAN", "program": "dft", "energy_above_hull_meV_per_atom": 144, "magnetic_order": "ferromagnetic"}, "notes_on_the_results": {"notes": ["Spin–orbit coupling is added to the collinear state by second variation. In r²SCAN the spin moments within atomic spheres are Mn 3.77, Sb 0.03, S −0.05 μB.", "The easy axis is c. Spins at right angles to it, along a, cost 0.202 meV per magnetic atom more, so K = 0.378 MJ/m³, to within about 0.019 from the k-points and how they are summed.", "In meV per magnetic atom, the energy along a less that along c is made of +0.295 from spin–orbit coupling in second variation with smearing, +0.001 from removing the smearing and −0.094 from the dipolar fields between the atoms (without a sample's shape). Half the change in each element's spin–orbit energy is Mn +0.072, Sb +0.200, S +0.023. That splits what two elements cause together equally between them, and would add up to the first part if second order were exact.", "Orbital moments are means over a site's atoms, projected on orthogonalised (Löwdin) atomic orbitals, in second variation, and positive where parallel to the atom's spin.", "The dipolar part is summed over the spin density of the run without spin–orbit coupling. It leaves out each atom's field on itself, taking an atom to be all the points that lie nearest to it. With touching spheres as the atoms, it would be −0.093 meV per magnetic atom, in place of −0.094.", "In its projected form, r²SCAN sees the spin density only along the direction that is being tested, so a tilt of the spins away from that direction has no exchange field.", "The finest k-mesh has 13,824 points. The directions' energies are summed on it by tetrahedra, which have no smearing but converge more slowly with the k-mesh. The density, the spin and orbital moments and the elements' shares have a Gaussian smearing of 0.1 eV. The PAW data and the cutoff, of 528 eV, are the defaults of the DFT code."]}, "run_times": {"this_property": ["r²SCAN single point (4 atoms, 512 k-points, spin-polarised): 9 s on 4 vCPUs (Intel Xeon).", "NumPy and SciPy, dipolar sum over the spin density: 1 s on 4 vCPUs (Intel Xeon).", "r²SCAN single point with force-theorem magnetic anisotropy, continued from the converged state, 3 runs (4 atoms, 512 k-points, spin-polarised): from 20 s to 93 s (13,824-point k-mesh for the non-self-consistent bands) on 4 vCPUs (Intel Xeon), summing to 2.8 min.", "Together these used 12 vCPU-minutes."]}}